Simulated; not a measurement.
{"step": "CF3CO* → CF2CO* + F*", "face": "Ru(0001)", "about": "Part of a network of reactions for the thermal atomic layer deposition of Ru on itself. The slab was cut from the crystal at rev-vdW-DF2's lattice (a = 2.711, c = 4.276 Å), and is 6.4 Å thick, with its lowest 50% of atoms held. In rev-vdW-DF2's tests of this slab with Cl, CO and an adatom, a finer k-mesh than the energies' moved an energy of adsorption by up to 0.01 eV (0.5%), a wider cell (where the site was the same) by 0.01 eV (0.6%), and more held layers by 0.07 eV (3.3%), where the percentages are of those energies' mean size.", "method": "Plane-wave PAW DFT in our DFT code. rev-vdW-DF2 made the structures and vibrations, from starts that learned potentials proposed, and r²SCAN+rVV10, optB88-vdW and RPBE are single points on those structures. optB88-vdW is close kin to rev-vdW-DF2, so their agreement shows little, and RPBE has no dispersion, so it binds large fragments too weakly. A star marks what is adsorbed. Each fragment is alone in its cell on a clean face, where a film that grows is crowded and rough. Energies are electronic, with no zero-point energy unless they say so. The slab is Ru64, with its lowest 32 atoms held, in a cell of 1.02 nm² by 25 Å, with a dipole correction. Its k-mesh is 2×2 shifted for structures and 3×3 shifted for energies, which are extrapolated from a Gaussian smearing of 0.2 eV. Each energy had a search for lower electronic states. rev-vdW-DF2's also tested for a magnet, and the other methods have spin only where it found one. Wavenumbers are with the slab held still, so by the reduced mass the stretch of a bond to one of its atoms is too low, by up to about half where that atom is much the lighter. Reactants and products are each at their lowest found, and apart, from runs that aren't among those timed here. Atoms count as bonded within 1.22 times the sum of their covalent radii plus 0.1 Å, and hollows of different stacking aren't told apart.", "search": "The learned potential PET-MAD began 18 scans and 40 guesses with the bonds half made, and refined the lowest, which it also tried at 24 other places. Another learned potential climbed from 32 copies of the lowest tops. DFT tried 4 of the lowest paths, and a lower one may exist. Moves between sites and conformers are taken to be faster than the step. One calculator jumped between all these structures, which is the likely cause of any warning on its trajectory's energy.", "known_errors": ["Against 15 barriers of small molecules on Ru, Rh, Ir and NiAl, derived from measurements (three are those of functionals that match molecular beams, one of them RPBE), the mean absolute error was 0.41 eV (46% of the mean size) in rev-vdW-DF2, 0.50 (55%) in r²SCAN+rVV10, 0.35 (39%) in optB88-vdW and 0.16 (18%) in RPBE. On average rev-vdW-DF2 put the 7 from the gas 0.56 eV (77%) too low, the 5 splittings on the surface 0.29 eV (31%) too low and the 3 recombinations 0.28 eV (22%) too high. In rev-vdW-DF2, 29 differences between them of over 0.2 eV (0.87 on average) were 58% off, and 86% had the right sign. So rev-vdW-DF2 missed our pass mark (0.2 eV and 25%, with differences under 50% off and 85% right in sign). RPBE met it. Trends between faces are barely tested. No measured case had a halogen, a precursor or a large ligand, or was on Mo or a silicide.", "A random 162 steps were searched again on PET-MAD alone, about three times as hard and from another seed. In rev-vdW-DF2 its top was over 0.1 eV lower (about 14% of a typical barrier) in 24, and that much higher in 11. Only 10 of the lower ones were converged saddles that lead to the products, and those were at most 0.5 eV lower.", "As a test of the program alone, VASP made r²SCAN+rVV10 single points on the same structures for 1099 steps of smaller fragments without spin. Its barriers differed from our DFT code's by a mean 0.004 eV (0.6% of their mean size), and by at most 0.03."], "outcome": "The top is a saddle that was converged on DFT's forces, with a negative curvature along its mode. DFT relaxations from its two sides gave the structures before and after it. Those could stop at 0.05 eV/Å, so either may be a shelf and no true minimum.", "top_above_the_reactants_eV": {"rev-vdW-DF2": 0.74, "r²SCAN+rVV10": 0.79, "optB88-vdW": 0.72, "RPBE": 0.87, "range": "0.15 eV, 19% of their mean size (0.07 eV without RPBE)"}, "reaction_energy_eV": {"rev-vdW-DF2": -0.47, "r²SCAN+rVV10": -0.59, "optB88-vdW": -0.47, "RPBE": -0.25, "range": "0.34 eV, 76% of their mean size (0.12 eV without RPBE)", "signs": "agree"}, "rates": {"about": "By transition-state theory, at kT/h over the highest in free energy of the top and the two sides, with no tunnelling, diffusion or count of equivalent paths. Where two fragments meet, a constant is per site, and is to be multiplied by both coverages. The adsorbate's atoms vibrate harmonically on a rigid slab, with imaginary modes and those under 50 cm⁻¹ raised to that, which understates the entropy of what is loosely bound.", "°C": [200, 300, 400], "forward": {"rev-vdW-DF2_zero_point_change_to_the_top_eV": -0.05, "rev-vdW-DF2_prefactor_over_the_top_at_300_°C_per_s": "4.6e+12", "log10_rate_constant_per_s": {"rev-vdW-DF2": [5.2, 6.5, 7.5], "r²SCAN+rVV10": [4.7, 6.1, 7.2], "optB88-vdW": [5.4, 6.7, 7.6], "RPBE": [3.8, 5.4, 6.5], "range": [1.6, 1.3, 1.1], "range_without_RPBE": [0.7, 0.6, 0.4]}}, "backward": {"rev-vdW-DF2_zero_point_change_to_the_top_eV": 0.01, "rev-vdW-DF2_prefactor_over_the_top_at_300_°C_per_s": "6.9e+12", "log10_rate_constant_per_s": {"rev-vdW-DF2": [-0.2, 2.1, 3.7], "r²SCAN+rVV10": [-2.0, 0.6, 2.5], "optB88-vdW": [0.0, 2.3, 3.9], "RPBE": [0.7, 2.8, 4.3], "range": [2.7, 2.2, 1.8], "range_without_RPBE": [2.0, 1.7, 1.4]}}}, "in_rev-vdW-DF2": {"apart": {"CF3CO*": "O to 1 Ru; C to 2 Ru", "F*": "F to 3 Ru", "CF2CO*": "O to 1 Ru; C to 3 Ru; C to 1 Ru"}, "along_the_path": {"before": {"eV_against_the_top_on_the_structures_mesh": -0.74, "parting_C3–F6_Å": 1.37, "bonded": "O to 1 Ru; C to 2 Ru"}, "top": {"eV_against_the_top_on_the_structures_mesh": 0.0, "parting_C3–F6_Å": 2.0, "bonded": "O to 2 Ru; C to 2 Ru; F to 1 Ru"}, "after": {"eV_against_the_top_on_the_structures_mesh": -0.45, "parting_C3–F6_Å": 3.31, "bonded": "O to 2 Ru; C to 2 Ru; F to 3 Ru"}}, "at_the_top": {"bonds_to_the_slab_Å": {"O1–Ru(s)": [2.17, 2.21], "C2–Ru(s)": [2.01, 2.33], "F6–Ru(s)": [2.07]}, "own_bonds_Å": {"O1–C2": 1.36, "C2–C3": 1.43, "C3–F4": 1.31, "C3–F5": 1.31}, "bader_charge_e": -1.05, "bader_charges_e": {"O1": -0.97, "C2": 0.36, "C3": 1.41, "F4": -0.63, "F5": -0.61, "F6": -0.61}, "work_function_eV": {"clean": 5.3, "with_it": 5.26}, "d_band_centre_of_the_bonded_atoms_when_clean_eV": -1.46, "largest_move_of_a_slab_atom_Å": 0.07, "wavenumbers_cm-1": "294i 54 74 101 149 190 211 259 295 386 401 495 565 651 928 1086 1268 1306", "structure_Å": "O1 0.00 0.00 1.78; C2 0.90 -1.02 1.72; C3 0.93 -1.89 2.86; F4 2.04 -2.46 3.23; F5 0.10 -1.74 3.85; F6 0.25 -3.59 2.05; Ru(s) -0.74 -1.20 0.07; Ru(s) 0.59 1.13 0.03; Ru(s) 2.00 -1.22 0.05; Ru(s) 0.58 -3.61 0.01"}}, "run_times": ["a search for a fragment's poses with the learned potential PET-MAD (70 atoms): 446 s on 16 vCPUs (AMD EPYC).", "a search for a step's saddles with the learned potential PET-MAD (70 atoms): 1,411 s on 16 vCPUs (AMD EPYC).", "rev-vdW-DF2 search for a saddle and its ends in our DFT code, with the learned potential PET-MAD choosing the steps, 2 runs (70 atoms): 682 to 840 s each on 16 vCPUs (AMD EPYC, Intel Xeon).", "rev-vdW-DF2 relaxation of a slab in our DFT code (64 atoms): 29 s on 16 vCPUs (AMD EPYC).", "rev-vdW-DF2 single point on a slab in our DFT code, with a search for lower electronic states, 3 runs (64 to 70 atoms): 18 to 790 s each on 16 vCPUs (AMD EPYC, Intel Xeon).", "r²SCAN+rVV10 single point on a slab in our DFT code, with a search for lower electronic states, 2 runs (64 to 70 atoms): 115 to 681 s each on 16 vCPUs (AMD EPYC, Intel Xeon).", "optB88-vdW single point on a slab in our DFT code, with a search for lower electronic states, 2 runs (64 to 70 atoms): 35 to 129 s each on 16 vCPUs (AMD EPYC, Intel Xeon).", "RPBE single point on a slab in our DFT code, with a search for lower electronic states, 2 runs (64 to 70 atoms): 31 to 51 s each on 16 vCPUs (AMD EPYC).", "searches for saddles and their ends with a learned potential, and not DFT (70 atoms): 12 s on one shared H100.", "rev-vdW-DF2 force constants of an adsorbate by finite differences in our DFT code (70 atoms): 498 s on 16 vCPUs (AMD EPYC)."]}